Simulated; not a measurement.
{"formula": "NbV2Se4", "space_group": "C2/m", "property": "refractive index and optical absorption", "method": {"name": "r²SCAN by independent particles, moved to HSE06's gap, without excitons, local fields, phonons or spin–orbit coupling", "program": "dft", "known_error": "We have no test on magnets, and in our tests on 54 other crystals with direct gaps over 1.2 eV, it missed the refractive index measured below the gap by 3% on average."}, "notes": ["HSE06 can open a false gap in a magnetic chalcogenide, pnictide or intermetallic compound of V, Cr, Fe, Co or Ni that is really a metal, or make a real gap far too wide: in one of our tests three times the measured one.", "The onsets share the error of HSE06's gap. In our tests on 44 magnetic insulators of 3d metals, HSE06 missed the measured gap, mostly an edge of absorption, by 0.7 eV on average, and was usually too wide.", "The remaining notes are on the crystal's structure and ground state.", "r²SCAN can choose the wrong magnetic order, or give one to a crystal that really has none."], "caution": "Some of these results are doubtful; see the notes after them.", "structure": {"cell": {"a": 13.747, "b": 3.583, "c": 6.404, "beta": 116.27}, "sites": [["Nb", "2a", 0, 0, 0], ["V", "4i", 0.257, 0, 0.292], ["Se", "4i", 0.118, 0, 0.4512], ["Se", "4i", 0.361, 0, 0.0258]], "relaxed_in": "r²SCAN", "starting_structure": "a calculated one from the Alexandria database"}, "values": {"refractive_index_at_long_wavelengths": 4.18, "electronic_permittivity": 17.5, "refractive_index_at_589_nm": 3.33, "refractive_index_at_589_nm_by_polarisation": {"at 57° from b": 3.07, "at 45° from c": 3.26, "at 31° from a": 3.76}, "birefringence_at_long_wavelengths": 0.976, "birefringence_at_589_nm": 0.688, "abbe_number": null, "onset_of_direct_absorption_at_1_per_μm_eV": 0.82, "onset_above_band_gap_eV": 0.06, "onset_of_direct_absorption_at_10_per_μm_eV": 0.98, "direct_absorption_at_589_nm_per_μm": 44, "efficiency_of_an_ideal_solar_cell_0.5_μm_thick_by_direct_absorption_percent": 23.5}, "ground_state": {"method": "r²SCAN", "program": "dft", "energy_above_hull_meV_per_atom": 104, "magnetic_order": "antiferromagnetic"}, "notes_on_the_results": {"notes": ["Every transition is moved up by 0.59 eV, which makes the least direct gap 0.82 eV, as in HSE06. The band gap in HSE06 is 0.76 eV, and without phonons nothing is absorbed between the two.", "The transition across r²SCAN's least direct gap is weak: its Kane energy 2|p|²/m is 0.26 eV, as a mean over polarisations. No transition at that point up to 3.0 eV higher has a mean Kane energy of 1 eV.", "Some polarisation reaches 1 per μm at 0.82 eV, and at 0.96 eV all of them do, a spread of 0.14 eV. The first polarisation lies at 44° from c and the last at 22° from b, 89° apart.", "Up to 8 eV, the mean ε₂, smoothed by 0.1 eV, has peaks of 15 at 1.2 eV, 16 at 1.9 eV and 10 at 4.0 eV.", "Light of 589 nm lies above the direct gap, so the index there is the real part of a complex one, which we haven't tested and which can change fast with the wavelength. The mean index doesn't rise from 656 nm to 486, where it is 4.25 and 2.70, so it has no Abbe number.", "Sunlight (AM1.5G) offers 56.8 mA/cm² above the band gap of 0.76 eV, of which a film 500 nm thick on a mirror, with no reflection at its front, absorbs 53.1 by direct transitions. With only the radiative loss of a perfect absorber with that gap, a film's efficiency would be 23.5%. That is as uncertain as the absorption near the edge.", "The shift exceeds the gap that it corrects, so the strength of the absorption near the edge is uncertain. Where that absorption is strong, the index is uncertain too, even at long wavelengths. In a magnet one shift for all transitions is crude, and those within an ion's own shell, which colour many such crystals, are missing. Its magnetic order, with its orbitals, has less symmetry than the given structure, and so adds to any difference between polarisations. Domains, or warmth, would average that part out.", "The remaining notes are on the crystal's structure and ground state.", "In its magnetic order, a distortion strains the crystal by up to 1.2% and shifts atoms by up to 0.04 Å, which is averaged out in the structure that is given.", "Calculated moments can open a gap as narrow as this crystal's in one that is really a metal, as r²SCAN's do in TaSe₂, though a real gap may also be wider."]}, "run_times": {"this_property": ["HSE06 single point with band energies, 4 runs (14 atoms, 36 k-points, spin-polarised): from 40 s (bands at 11 k-points) to 1.9 min (bands at 14 k-points) on 16 vCPUs, summing to 5.5 min.", "PBEsol+U single point, 5 runs (14 atoms, 8 k-points, spin-polarised): 10 to 17 s each on 4 vCPUs (Intel Xeon), summing to 64 s.", "PBEsol+U search for the lowest filling of the orbitals (14 atoms, 8 k-points, spin-polarised, light settings): 2.0 min on 4 vCPUs (Intel Xeon).", "r²SCAN single point with independent-particle optics (14 atoms, 150 k-points, 75-point k-mesh for the optics, 188 bands, k·p interpolation between the k-points, spin-polarised): 66 s on 16 vCPUs (AMD EPYC).", "r²SCAN single point with independent-particle optics (14 atoms, 150 k-points, 1 k-point for the optics, 48 empty bands, spin-polarised): 47 s on 16 vCPUs (Intel Xeon).", "Together these used 2.2 vCPU-hours."]}}